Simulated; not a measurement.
{"formula": "CsNaZnH4", "space_group": "P2_1/m", "property": "electric field gradients and quadrupole couplings", "method": {"name": "r²SCAN", "program": "dft", "known_error": "In our tests on 74 crystals, 83 quadrupole couplings of various elements lay typically 10% from the measured ones, and within 25% four times in five, though small ones can be far off."}, "notes": ["The gradients are for atoms at rest. Vzz is the tensor's principal value of largest size. A coupling is the size of eQVzz/h, for the isotope's tabulated quadrupole moment Q (Stone, IAEA, INDC(NDS)-0833, 2021). A site's number counts its element's sites in the structure's order.", "Our tests had no ²H.", "The remaining notes are on the crystal's structure and ground state.", "The gap in r²SCAN is typically 20 to 30% too narrow, by our tests."], "values": {"sites": {"Cs": {"Vzz_1e21_V_per_m2": 5.6, "asymmetry": 0.73, "isotope": "133Cs", "quadrupole_coupling_size_MHz": 0.464, "highest_NQR_line_MHz": 0.094}, "Na": {"Vzz_1e21_V_per_m2": -0.43, "asymmetry": 0.72, "Vzz_axis": "at 13° to the line to its nearest atom, an H", "isotope": "23Na", "quadrupole_coupling_size_MHz": 1.08, "highest_NQR_line_MHz": 0.585}, "Zn": {"Vzz_1e21_V_per_m2": -0.91, "asymmetry": 0.6, "isotope": "67Zn", "quadrupole_coupling_size_MHz": 2.69, "highest_NQR_line_MHz": 0.762}, "H1": {"Vzz_1e21_V_per_m2": 0.78, "asymmetry": 0.17, "isotope": "2H", "quadrupole_coupling_size_MHz": 0.054, "highest_NQR_line_MHz": 0.043}, "H2": {"Vzz_1e21_V_per_m2": 0.73, "asymmetry": 0.07, "isotope": "2H", "quadrupole_coupling_size_MHz": 0.051, "highest_NQR_line_MHz": 0.039}, "H3": {"Vzz_1e21_V_per_m2": 0.68, "asymmetry": 0.09, "isotope": "2H", "quadrupole_coupling_size_MHz": 0.047, "highest_NQR_line_MHz": 0.036}}}, "structure": {"cell": {"a": 5.239, "b": 5.824, "c": 7.966, "beta": 101.54}, "sites": [["Cs", "2e", 0.2399, 0.25, 0.1093], ["Na", "2e", 0.8019, 0.25, 0.5114], ["Zn", "2e", 0.3413, 0.25, 0.6824], ["H", "2e", 0.3516, 0.25, 0.4796], ["H", "2e", 0.6319, 0.25, 0.8022], ["H", "4f", 0.1774, 0.0206, 0.7204]], "relaxed_in": "r²SCAN", "starting_structure": "a calculated one from the Alexandria database"}, "ground_state": {"method": "r²SCAN", "program": "dft", "energy_above_hull_meV_per_atom": 0, "magnetic_order": "none"}, "run_times": {"this_property": ["r²SCAN single point with electric field gradients (14 atoms, 168 k-points): 32 s on 4 vCPUs (Intel Xeon)."]}}